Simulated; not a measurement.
{"reaction": "[Ce(C₄H₄O₆)(H₂O)₆]⁺ + H₂O ⇌ [Ce(C₄H₄O₆)(OH)(H₂O)₆] + H⁺", "what": "Loss of a proton from Ce(III) with 1 × L-tartrate, at a net charge of +1", "ligand": {"name": "L-tartrate", "as_a_neutral_molecule": "C₄H₆O₆", "SMILES_without_its_movable_protons,_and_with_its_donors_numbered": "[O-:2]C(=[O:3])[C@H]([O-:1])[C@@H]([O-:6])C([O-:4])=[O:5]"}, "about": "An equilibrium in water at 25 °C and infinite dilution, of the sort that decides what wet etches, cleans and polishes dissolve and keep in solution. A complex here has one central atom, and is given in its lowest form found, with whatever number of bound waters that has. Ions and ligands are crossed to fill series, so many of these species would really precipitate, polymerise or react further, or form too slowly to be seen, and none of that is considered.", "series": ["Loss of a proton from M(III) with 1 × L-tartrate, at a net charge of +1", "Loss of a proton from Ce(III) with 1 × L, at a net charge of +1", "Loss of a proton from Ce(III) with n × L-tartrate, at a net charge of +3 − 2n", "Loss of a proton from Ce(III) with 1 × L-tartrate, at a net charge of q"], "method": {"solvent": "There are two models of the water, both inside a continuum. The fuller one gives each solute 12 explicit outer waters, beyond any that are bound to its centre. The other has no outer waters. The continuum has no hydrogen bonds, and hydrates small or highly charged ions too weakly, so without outer waters a reaction that neutralises charge is often too favourable by many powers of ten.", "structures": "The learned potential OrbMol-v2, with a cheap continuum and corrections from DFT, searched the number of bound waters, the donors, the protons' places, the shape and the conformation. The lowest forms were then relaxed in B3LYP-D4 by PySCF, in C-PCM water with SMD's radii, with def2-SVP on H to F, def2-TZVP on heavier atoms (less the main groups' f functions), and diffuse functions on N, chalcogens and halogens. They were ranked by their free energy in ωB97M-V, the main method, less 8 kJ/mol for each bound water, which is our estimate of its gain from outer waters. The lowest was given outer waters, as were any close second and any likely form with one or two more bound waters, which may last only among outer ones. The lowest of those was then taken, by that method and the potential's vibrations, or by DFT's own where those were in doubt. It's used in every method. The model with no outer waters uses the form from which that cluster was begun, which needn't be its own lowest. Except under its clusters, a species is described below as it is with no outer waters.", "outer_waters": "The learned potential searched about 250 arrangements of the outer waters on that form, and B3LYP-D4 relaxed the whole of the likeliest cluster in which the solute keeps its protons and ligands. Its vibrations are from one-sided differences of DFT's forces, less the potential's estimate of their anharmonic error. A solute X has the chemical potential of X(H₂O)₁₂, less that of (H₂O)₁₂ at a twelfth of the liquid's concentration. One minimum so stands for the liquid's many arrangements. Bound waters may come off as it relaxes, which leaves more than 12 outer ones, and those further ones are subtracted at water's own chemical potential. The solute's conformation isn't searched again among the waters, so it may keep an inner hydrogen bond that they would really open. A free ligand, or an ion with only water's ligands, usually has the mean of two or three independent searches. Any CCSD(T) value with outer waters is ωB97M-V's, plus what CCSD(T) changes in the reaction without them, in which each proton is for this counted as H₃O⁺ less H₂O. There is none if a species has another form among the waters.", "free_energies": "All methods share the terms for nuclear motion: a rigid rotor with B3LYP-D4's unscaled harmonic vibrations, from differences of its forces, with Grimme's free-rotor entropy for modes under about 100 cm⁻¹. Small imaginary wavenumbers, which waters' nearly free turns often give, count as real. The terms include the spin's multiplicity and the symmetry number, which for a complex and its clusters is that of its donors on the nearest ideal polyhedron, halved if it's chiral and its ligand isn't. A linear complex has the whole molecule's, if that is larger. Other forms, conformers and orbital degeneracy aren't counted. Solutes are at 1 mol/L, and water is the pure liquid.", "stand_ins": "So it searched again, with a closed-shell element standing in for the centre, for the forms and outer waters of [Ce(C₄H₄O₆)(H₂O)₆]⁺, and for the forms and outer waters of [Ce(C₄H₄O₆)(OH)(H₂O)₅]. DFT relaxed both results with the real element, and the second was taken if it was clearly lower or a new form.", "energies": "Final energies are single points by PySCF, in the def2-TZVPD basis with density fitting, in SMD's continuum of water at 25 °C, with SMD18's radii for Br and I and at least 2 Å for each metal. Elements past Kr have def2's scalar-relativistic core potentials, and there is no other relativity, no spin–orbit coupling and no counterpoise correction. The second continuum is C-PCM, with 1.2 times the van der Waals radii (1.32 Å for H, and at least 2.4 Å for metals) and no surface tensions. The values in a vacuum are on the same structures. There most ions with two or more negative charges don't bind their last electrons, which only the basis holds in. Ce has def2-TZVP, with no diffuse functions. Open shells are unrestricted. Several fillings of the centre's open shell were tried where its levels lie close. ", "water": "With outer waters, a water molecule's chemical potential is the step from (H₂O)₁₂ to (H₂O)₁₃, by the means of about 16 searches of each. Without them, it's that of one molecule in the continuum, at 55.34 mol/L.", "protons": "With outer waters, the proton's chemical potential is calculated, as the step from (H₂O)₁₂ to H⁺(H₂O)₁₂. Without them it isn't calculated: its hydration free energy is −1112.5 kJ/mol, which Tissandier and colleagues derived from measurements (as given by Kelly, Cramer and Truhlar, J. Phys. Chem. B 111, 408).", "properties": "Charges, spins and Wiberg's bond orders are of ωB97M-V's orbitals in SMD, in intrinsic atomic orbitals that are built on the free atoms' Hartree–Fock orbitals. The frontier levels are that calculation's too, where the lowest empty one is often a diffuse state, and the dipole is about the centre of mass.", "tests": "Of 464 species that were searched again with twice the starts, 13 came out over 14 kJ/mol lower with outer waters, which is 2.5 powers of ten in a constant, and 13 as much higher. The largest fall was 25 kJ/mol. Of 925 searches of outer waters on ions that had several, 1 ended over 25 kJ/mol above their middle one, or the lower of two. Such a stray is left out, but wouldn't be noticed in a complex with a ligand, which nearly always has only one. In 189 reactions with no outer waters, ωB97M-V/def2-QZVPPD was 2.9 kJ/mol from the main method on average (4.2% of their free energies' mean size). In 189 reactions with no outer waters, ωB97M-V by Psi4 was 0.9 kJ/mol from the main method on average (1.3% of their free energies' mean size).", "runs": "The runs below include those on rival forms, whose warnings needn't apply to the forms that are used."}, "results": [{"model": "with 12 outer waters", "equation": "[Ce(C₄H₄O₆)(H₂O)₆]⁺ + H₂O ⇌ [Ce(C₄H₄O₆)(OH)(H₂O)₆] + H⁺", "known_error": "Against 183 pKa values of complexes and oxoacids that were measured, or follow from measured constants, ωB97M-V's values with 12 outer waters were 1.6 powers of ten off on average (26% of their mean size), with a mean error of −0.3. The other methods' average misses were: PBE0-D3(BJ) 2.2, r²SCAN-D4 2.6, CCSD(T) 2.1 (on 81). Between like-charged cases that differ only in the ion or the ligand, the 1548 changes were off by 55% of their measured mean size, and 90% of the 1221 of a power of ten or more had the right sign. Within one oxidation state, the 563 changes were off by 80% of their measured mean size, and 85% of the 362 of a power of ten or more had the right sign. The check of ωB97M-V, whose marks were 2 powers of ten, 50% and 85%, was missed. For the 50 with this case's charges, the mean error was −0.1, with a standard deviation of 2.5. For the 9 with this ligand, the mean error was −1.7, with a standard deviation of 3.1. Too few have this ion to give an error for those.", "scatter": "Independent searches of one solute's outer waters scatter by about 6 kJ/mol, which here is a standard deviation of about 1.4 in the value.", "pKa": {"ωB97M-V": 6.1, "PBE0-D3(BJ)": 5.5, "r²SCAN-D4": 4.1}, "agreement": "The 3 methods agree in sign, and span 2.0, or 33% of ωB97M-V's value. They share the structures and the model of the water, whose errors aren't in that spread."}, {"model": "with no outer waters", "equation": "[Ce(C₄H₄O₆)(H₂O)₆]⁺ ⇌ [Ce(C₄H₄O₆)(OH)(H₂O)₅] + H⁺", "known_error": "Against 184 pKa values of complexes and oxoacids that were measured, or follow from measured constants, ωB97M-V's values with no outer waters were 3.7 powers of ten off on average (61% of their mean size), with a mean error of −1.6. The other methods' average misses were: PBE0-D3(BJ) 3.7, r²SCAN-D4 3.6, LC-ωPBE-D3(BJ) 3.8, CCSD(T) 4.3 (on 98). Between like-charged cases that differ only in the ion or the ligand, the 1583 changes were off by 91% of their measured mean size, and 87% of the 1256 of a power of ten or more had the right sign. Within one oxidation state, the 564 changes were off by 118% of their measured mean size, and 85% of the 363 of a power of ten or more had the right sign. The check of ωB97M-V, whose marks were 2 powers of ten, 50% and 85%, was missed. For the 50 with this case's charges, the mean error was −2.6, with a standard deviation of 3.1. For the 9 with this ligand, the mean error was −3.4, with a standard deviation of 1.5. Too few have this ion to give an error for those.", "pKa": {"ωB97M-V": 10.2, "PBE0-D3(BJ)": 10.7, "r²SCAN-D4": 10.1, "LC-ωPBE-D3(BJ)": 12.0}, "agreement": "The 4 methods agree in sign, and span 1.9, or 19% of ωB97M-V's value. They share the structures and the model of the water, whose errors aren't in that spread.", "in_another_continuum": {"ωB97M-V in C-PCM": 7.8}}], "free_energy's_parts_kJ_per_mol": {"ωB97M-V energy in a vacuum": 1009.3, "ωB97M-V SMD solvation": 207.3, "the protons' cited hydration": -1112.5, "B3LYP-D4 nuclear motion, with spin and symmetry": -45.7, "total with no outer waters": 58.4, "ωB97M-V change to the model with outer waters": -23.8, "total with 12 outer waters": 34.5}, "species": [{"species": "[Ce(C₄H₄O₆)(H₂O)₆]⁺", "spin": "doublet", "spins_tried": ["doublet"], "ωB97M-V_⟨S²⟩": 0.75, "coordination_number": 8, "shape": "dodecahedral", "bonds_to_the_centre": [{"donor": "carboxyl O of C₄H₄O₆", "B3LYP-D4_lengths_Å": [2.442, 2.473], "ωB97M-V_bond_orders": [0.44, 0.4]}, {"donor": "H₂O", "B3LYP-D4_lengths_Å": [2.575, 2.587, 2.594, 2.599, 2.601, 2.605], "ωB97M-V_bond_orders": [0.3, 0.31, 0.29, 0.3, 0.29, 0.29]}], "ωB97M-V_charges_e": {"Ce": 1.48, "C₄H₄O₆": -1.35, "H₂O, on average": 0.14}, "ωB97M-V_spin_on_the_centre": 1.01, "the_ligands'_movable_protons_are_on": {"alcohol O": 2}, "most_positive_proton": {"on": "O", "ωB97M-V_charge_e": 0.43, "B3LYP-D4_bond_length_Å": 0.971}, "ωB97M-V_levels_eV": {"highest filled": -8.999, "lowest empty": 0.34}, "ωB97M-V_dipole_D": 25.9, "ωB97M-V_SMD_solvation_energy_kJ_per_mol": -532.6, "B3LYP-D4_zero_point_energy_kJ_per_mol": 613.2, "symmetry_number": 1, "searched": {"relaxations by the learned potential": 1032, "constitutions ranked by DFT": 144, "forms that DFT began to relax": 36}, "other_forms": [{"form": "[Ce(C₄H₄O₆)(H₂O)₅]⁺", "spin": "doublet", "shape": "dodecahedral", "donors": {"carboxyl O of C₄H₄O₆": 2, "alcohol OH of C₄H₄O₆": 1, "H₂O": 5}, "the_ligands'_movable_protons_are_on": {"alcohol O, bound to the centre": 1, "alcohol O": 1}, "free_energy_above_it_with_no_outer_waters_kJ_per_mol": {"ωB97M-V": 1.2, "PBE0-D3(BJ)": 0.3, "r²SCAN-D4": 6.3, "LC-ωPBE-D3(BJ)": -5.5}}], "B3LYP-D4_harmonic_wavenumbers_cm⁻¹": "7 24 32 46 50 65 70 80 84 88 90 98 103 112 115 120 121 139 148 166 184 189 196 207 213 226 232 237 245 249 253 266 270 274 276 284 296 300 318 334 363 374 384 386 400 402 462 465 515 568 697 718 755 795 810 830 947 949 1034 1095 1108 1197 1226 1255 1335 1360 1369 1453 1461 1563 1564 1565 1568 1579 1584 1597 1610 3054 3098 3361 3405 3699 3754 3756 3757 3759 3760 3804 3806 3834 3836 3837 3839", "B3LYP-D4_atoms_Å": "Ce 0.000 0.000 0.000; O 0.959 -1.176 -1.913; C 2.181 -1.156 -2.285; O 3.119 -1.693 -1.662; C 2.478 -0.338 -3.547; O 3.579 -0.904 -4.231; C 2.795 1.146 -3.188; O 3.027 1.872 -4.379; C 1.666 1.767 -2.358; O 1.637 1.476 -1.121; O 0.817 2.468 -2.951; H 1.577 -0.345 -4.184; H 3.723 1.159 -2.598; O 0.735 1.419 2.019; O -0.554 -2.048 1.492; O -1.923 -1.317 -1.163; O 2.216 -1.034 0.882; O -1.296 1.796 -1.337; O -2.185 0.558 1.296; H 3.765 -0.348 -5.004; H 2.170 2.237 -4.664; H 1.675 1.658 2.047; H 0.254 2.249 2.171; H 0.000 -2.177 2.278; H -1.469 -2.149 1.799; H -1.871 -1.317 -2.132; H -2.815 -0.995 -0.954; H 2.673 -1.384 0.079; H 2.832 -0.398 1.276; H -0.664 2.172 -1.999; H -2.055 1.466 -1.843; H -2.151 0.418 2.256; H -2.510 1.465 1.181", "forms_compared_with_outer_waters": {"about": "Each is from its own search, and as DFT left it. Their free energies are by ωB97M-V and the learned potential's vibrations, and are unsure by about 10 kJ/mol. ", "forms": [{"form": "[Ce(C₄H₄O₆)(H₂O)₆]⁺", "spin": "doublet", "shape": "dodecahedral", "donors": {"carboxyl O of C₄H₄O₆": 2, "H₂O": 6}, "the_ligands'_movable_protons_are_on": {"alcohol O": 2}, "free_energy_kJ_per_mol": 0}, {"form": "[Ce(C₄H₄O₆)(H₂O)₇]⁺", "spin": "doublet", "shape": "capped square antiprismatic", "donors": {"carboxyl O of C₄H₄O₆": 2, "H₂O": 7}, "the_ligands'_movable_protons_are_on": {"alcohol O": 2}, "free_energy_kJ_per_mol": 2}]}, "its_clusters_with_outer_waters": [{"hydrogen_bonds_given_to_the_outer_waters": 10, "hydrogen_bonds_taken_from_them": 9, "ωB97M-V_charge_on_them_e": 0.18, "B3LYP-D4_bonds_to_the_centre_Å": {"carboxyl O of C₄H₄O₆": [2.528, 2.56], "H₂O": [2.567, 2.583, 2.585, 2.613, 2.633, 2.635]}, "ωB97M-V_chemical_potential_less_that_with_no_outer_waters_kJ_per_mol": 1.0}], "the_first_cluster's_B3LYP-D4_atoms_Å": "Ce 0.000 0.000 0.000; O 0.951 -1.476 -1.820; C 2.118 -1.383 -2.325; O 3.169 -1.678 -1.713; C 2.206 -0.830 -3.749; O 3.284 -1.447 -4.424; C 2.400 0.714 -3.740; O 2.373 1.197 -5.067; C 1.338 1.383 -2.866; O 1.505 1.311 -1.604; O 0.352 1.899 -3.434; H 1.251 -1.045 -4.256; H 3.396 0.925 -3.324; O 0.910 1.808 1.608; O -0.365 -1.579 2.049; O -1.995 -1.488 -0.690; O 2.340 -0.910 0.800; O -1.367 1.681 -1.377; O -2.002 0.821 1.500; H 3.326 -1.076 -5.320; H 1.447 1.421 -5.273; H 1.893 1.755 1.704; H 0.540 1.567 2.489; H 0.259 -2.338 2.134; H -1.274 -1.929 2.105; H -1.853 -2.393 -1.079; H -2.518 -1.649 0.132; H 2.797 -1.209 -0.022; H 2.895 -0.196 1.193; H -0.884 1.835 -2.228; H -2.268 1.342 -1.605; H -1.587 0.887 2.393; H -2.436 1.698 1.353; O -3.645 0.323 -1.962; H -4.415 0.468 -1.392; H -3.163 -0.436 -1.555; O -3.011 3.351 1.318; H -3.653 3.525 0.612; H -2.150 3.688 0.967; O -1.630 -4.008 -1.597; H -2.255 -4.606 -1.161; H -0.755 -4.173 -1.163; O 3.585 1.348 1.685; H 4.257 1.558 2.349; H 3.930 1.649 0.797; O 4.122 1.965 -0.837; H 3.205 1.742 -1.114; H 4.669 1.232 -1.208; O 0.896 -4.029 -0.623; H 1.150 -3.954 0.320; H 0.978 -3.112 -0.964; O -3.186 -1.604 1.757; H -3.024 -0.632 1.777; H -4.122 -1.742 1.964; O 5.482 -0.209 -1.903; H 6.103 -0.619 -1.282; H 4.696 -0.807 -1.911; O -1.035 0.877 6.376; H -1.939 0.591 6.584; H -0.473 0.354 6.968; O -0.406 0.679 3.710; H -0.623 0.697 4.671; H -0.291 -0.255 3.441; O -0.523 3.818 0.231; H 0.054 3.262 0.798; H -0.826 3.178 -0.449; O 1.717 -3.295 1.962; H 2.236 -3.658 2.695; H 2.174 -2.471 1.667"}, {"species": "[Ce(C₄H₄O₆)(OH)(H₂O)₅]", "spin": "doublet", "spins_tried": ["doublet"], "ωB97M-V_⟨S²⟩": 0.751, "coordination_number": 7, "shape": "distorted pentagonal bipyramidal", "opposite_each_other": ["H₂O and OH"], "bonds_to_the_centre": [{"donor": "carboxyl O of C₄H₄O₆", "B3LYP-D4_lengths_Å": [2.473], "ωB97M-V_bond_orders": [0.4]}, {"donor": "OH", "B3LYP-D4_lengths_Å": [2.196], "ωB97M-V_bond_orders": [0.94]}, {"donor": "H₂O", "B3LYP-D4_lengths_Å": [2.575, 2.591, 2.605, 2.618, 2.635], "ωB97M-V_bond_orders": [0.31, 0.3, 0.28, 0.28, 0.26]}], "ωB97M-V_charges_e": {"Ce": 1.41, "C₄H₄O₆": -1.48, "OH": -0.47, "H₂O, on average": 0.11}, "ωB97M-V_spin_on_the_centre": 1.01, "the_ligands'_movable_protons_are_on": {"alcohol O": 2}, "most_positive_proton": {"on": "O", "ωB97M-V_charge_e": 0.427, "B3LYP-D4_bond_length_Å": 0.97}, "ωB97M-V_levels_eV": {"highest filled": -8.441, "lowest empty": 0.424}, "ωB97M-V_dipole_D": 22.56, "ωB97M-V_SMD_solvation_energy_kJ_per_mol": -325.3, "B3LYP-D4_zero_point_energy_kJ_per_mol": 581.9, "symmetry_number": 1, "searched": {"relaxations by the learned potential": 1176, "constitutions ranked by DFT": 152, "forms that DFT began to relax": 41}, "other_forms": [{"form": "[Ce(C₄H₄O₆)(OH)(H₂O)₄]", "spin": "doublet", "shape": "dodecahedral", "donors": {"carboxyl O of C₄H₄O₆": 2, "alcohol OH of C₄H₄O₆": 1, "H₂O": 4, "OH": 1}, "the_ligands'_movable_protons_are_on": {"alcohol O, bound to the centre": 1, "alcohol O": 1}, "free_energy_above_it_with_no_outer_waters_kJ_per_mol": {"ωB97M-V": -3.6, "PBE0-D3(BJ)": 10.0, "r²SCAN-D4": 4.4, "LC-ωPBE-D3(BJ)": -1.1}}, {"form": "[Ce(C₄H₄O₆)(OH)(H₂O)₃]", "spin": "doublet", "shape": "pentagonal bipyramidal", "donors": {"carboxyl O of C₄H₄O₆": 2, "alcohol OH of C₄H₄O₆": 1, "H₂O": 3, "OH": 1}, "the_ligands'_movable_protons_are_on": {"alcohol O, bound to the centre": 1, "alcohol O": 1}, "free_energy_above_it_with_no_outer_waters_kJ_per_mol": {"ωB97M-V": -9.4, "PBE0-D3(BJ)": -4.2, "r²SCAN-D4": 0.8, "LC-ωPBE-D3(BJ)": -15.7}}], "B3LYP-D4_harmonic_wavenumbers_cm⁻¹": "31i 5 23 37 47 57 62 74 75 80 82 92 98 108 119 146 155 168 181 197 200 200 206 221 228 234 244 246 260 265 280 287 294 295 307 340 355 362 378 397 418 428 468 476 505 514 531 568 672 701 750 753 798 853 862 912 965 1040 1094 1122 1188 1261 1280 1329 1354 1408 1443 1465 1561 1570 1575 1578 1596 1601 1611 3056 3104 3163 3252 3300 3598 3628 3759 3762 3808 3810 3811 3836 3841 3866", "B3LYP-D4_atoms_Å": "Ce 0.000 0.000 0.000; O -1.139 2.140 0.492; C -0.747 3.331 0.689; O 0.238 3.651 1.399; C -1.499 4.453 -0.051; O -2.834 4.104 -0.355; C -0.739 4.847 -1.357; O 0.488 5.479 -1.081; C -0.534 3.598 -2.232; O 0.654 3.268 -2.479; O -1.573 2.976 -2.590; H -1.522 5.341 0.596; H -1.405 5.543 -1.895; O -1.266 -1.182 1.350; O 0.033 -2.173 -1.490; O 1.561 0.789 -1.931; O 1.552 1.330 1.593; O 2.107 -1.440 0.585; O -1.636 0.371 -1.954; H -2.801 3.496 -1.120; H 1.178 4.877 -1.421; H -1.796 -1.770 1.899; H 0.255 -2.017 -2.422; H -0.820 -2.636 -1.511; H 1.247 1.688 -2.213; H 2.495 0.898 -1.700; H 2.473 1.436 1.310; H 1.156 2.247 1.605; H 2.933 -0.961 0.758; H 2.332 -2.103 -0.087; H -1.449 -0.182 -2.727; H -1.606 1.311 -2.278", "forms_compared_with_outer_waters": {"about": "Each is from its own search, and as DFT left it. Their free energies are by ωB97M-V and the learned potential's vibrations, and are unsure by about 10 kJ/mol. ", "forms": [{"form": "[Ce(C₄H₄O₆)(OH)(H₂O)₆]", "spin": "doublet", "shape": "square antiprismatic", "donors": {"carboxyl O of C₄H₄O₆": 1, "OH": 1, "H₂O": 6}, "the_ligands'_movable_protons_are_on": {"alcohol O": 2}, "free_energy_kJ_per_mol": 0}, {"form": "[Ce(C₄H₄O₆)(OH)(H₂O)₃]", "spin": "doublet", "shape": "capped trigonal prismatic", "donors": {"carboxyl O of C₄H₄O₆": 2, "alcohol OH of C₄H₄O₆": 1, "H₂O": 3, "OH": 1}, "the_ligands'_movable_protons_are_on": {"alcohol O, bound to the centre": 1, "alcohol O": 1}, "free_energy_kJ_per_mol": 6}, {"form": "[Ce(C₄H₄O₆)(OH)(H₂O)₅]", "spin": "doublet", "shape": "pentagonal bipyramidal", "donors": {"carboxyl O of C₄H₄O₆": 1, "OH": 1, "H₂O": 5}, "the_ligands'_movable_protons_are_on": {"alcohol O": 2}, "free_energy_kJ_per_mol": 33}]}, "its_clusters_with_outer_waters": [{"its_form_in_this_cluster": {"form": "[Ce(C₄H₄O₆)(OH)(H₂O)₆]", "spin": "doublet", "shape": "square antiprismatic", "donors": {"carboxyl O of C₄H₄O₆": 1, "OH": 1, "H₂O": 6}, "the_ligands'_movable_protons_are_on": {"alcohol O": 2}}, "hydrogen_bonds_given_to_the_outer_waters": 7, "hydrogen_bonds_taken_from_them": 8, "ωB97M-V_charge_on_them_e": -0.03, "B3LYP-D4_bonds_to_the_centre_Å": {"carboxyl O of C₄H₄O₆": [2.498], "OH": [2.352], "H₂O": [2.541, 2.549, 2.57, 2.603, 2.688, 2.691]}, "ωB97M-V_chemical_potential_less_that_with_no_outer_waters_kJ_per_mol": -30.0}], "the_first_cluster's_B3LYP-D4_atoms_Å": "Ce 0.000 0.000 0.000; O -0.473 2.449 0.134; C 0.029 3.492 0.635; O 0.731 3.518 1.683; C -0.246 4.813 -0.112; O -1.601 4.913 -0.511; C 0.691 4.965 -1.340; O 2.040 5.017 -0.928; C 0.474 3.842 -2.370; O 1.494 3.191 -2.723; O -0.705 3.627 -2.769; H -0.037 5.648 0.571; H 0.405 5.912 -1.834; O 0.547 -2.035 1.044; O 0.398 -1.724 -2.027; O 2.136 1.102 -1.000; O 1.340 0.834 2.028; O 3.216 -2.324 0.843; O -0.665 0.892 -2.293; H -1.692 4.384 -1.332; H 2.501 4.322 -1.436; H 0.341 -2.149 1.983; H 1.249 -1.465 -2.457; H 0.513 -2.634 -1.661; H 1.895 1.849 -1.592; H 2.899 1.437 -0.461; H 2.288 0.581 2.104; H 1.288 1.818 1.990; H 3.435 -2.455 -0.107; H 2.222 -2.229 0.891; H -0.333 0.450 -3.085; H -0.709 1.847 -2.513; O -1.764 0.403 1.784; H -2.353 -0.323 2.080; H -1.607 1.032 2.525; O -2.261 -1.297 -0.658; H -1.972 -2.118 -1.087; H -2.760 -0.813 -1.361; O -3.546 -0.111 -2.800; H -3.302 0.720 -3.280; H -4.493 -0.242 -2.957; O -2.733 2.059 -4.357; H -2.099 1.520 -4.886; H -2.162 2.684 -3.875; O 3.854 -2.808 -1.844; H 4.812 -2.824 -1.988; H 3.526 -2.061 -2.393; O 2.684 -0.615 -3.047; H 2.353 -0.045 -3.786; H 2.629 -0.015 -2.265; O 0.406 -4.056 -0.605; H 0.452 -3.368 0.132; H 1.238 -4.547 -0.550; O -0.890 0.377 -5.612; H -0.971 0.158 -6.552; H -1.100 -0.460 -5.116; O 3.941 -0.097 2.082; H 3.759 -0.962 1.609; H 4.403 -0.318 2.904; O 1.639 1.260 -4.771; H 1.480 1.949 -4.086; H 0.750 0.986 -5.088; O 4.230 2.021 0.434; H 4.288 1.267 1.071; H 5.048 1.984 -0.083; O -1.139 2.397 3.583; H -0.688 2.093 4.385; H -0.434 2.814 3.044; O -1.554 -1.733 -4.026; H -2.312 -1.279 -3.600; H -0.866 -1.777 -3.320; O -3.432 -1.799 1.812; H -3.055 -2.619 2.167; H -3.104 -1.748 0.885"}], "run_times": ["a search by a learned potential (OrbMol-v2, with a cheap continuum), with single points by B3LYP-D4 in C-PCM water in PySCF, 2 runs (33 to 35 atoms): 1,486 to 1,488 s each on 16 vCPUs (Intel Xeon).", "relaxation of the likeliest forms by B3LYP-D4 in C-PCM water, in PySCF, 4 runs (26 to 33 atoms): 977 to 4,734 s each on 16 vCPUs (AMD EPYC, Intel Xeon).", "a search by a learned potential (OrbMol-v2, with a cheap continuum), with single points and forces by B3LYP-D4 in C-PCM water in PySCF, 4 runs (36 to 39 atoms): 2,942 to 4,336 s each on 16 vCPUs (AMD EPYC, Intel Xeon).", "relaxation of the likeliest forms by B3LYP-D4 in C-PCM water, in PySCF, 7 runs (35 to 39 atoms): 2,571 to 4,875 s each on 32 vCPUs (AMD EPYC).", "a search by a learned potential (OrbMol-v2, with a cheap continuum and a closed-shell stand-in for the centre), with single points by B3LYP-D4 in C-PCM water in PySCF, 2 runs (35 to 39 atoms): 3,693 to 4,145 s each on 16 vCPUs (AMD EPYC).", "a search by a learned potential (OrbMol-v2, with a cheap continuum and a closed-shell stand-in for the centre), with single points and forces by B3LYP-D4 in C-PCM water in PySCF, 2 runs (38 to 39 atoms): 4,609 to 4,697 s each on 16 vCPUs (AMD EPYC, Intel Xeon).", "a search by a learned potential (OrbMol-v2, with a cheap continuum), with single points by B3LYP-D4 in C-PCM water in PySCF (3 atoms): 18 s on 8 vCPUs (AMD EPYC).", "relaxation of the likeliest forms by B3LYP-D4 in C-PCM water, in PySCF (3 atoms): 17 s on 4 vCPUs (AMD EPYC).", "vibrations by B3LYP-D4 in C-PCM water, in PySCF (3 atoms): 5 s on 4 vCPUs (AMD EPYC).", "def2-TZVPD single points in PySCF, in four functionals in SMD water, and in ωB97M-V also in C-PCM and a vacuum (3 atoms): 11 s on 4 vCPUs (AMD EPYC).", "def2-TZVPD single points in PySCF, in four functionals in SMD water, and in ωB97M-V also in C-PCM and a vacuum, 23 runs (20 to 30 atoms): 1,075 to 3,895 s each on 8 vCPUs (AMD EPYC, Intel Xeon).", "def2-TZVPD single points in PySCF, in four functionals in SMD water, and in ωB97M-V also in C-PCM and a vacuum, 12 runs (32 to 39 atoms): 930 to 2,266 s each on 16 vCPUs (AMD EPYC, Intel Xeon).", "vibrations by B3LYP-D4 in C-PCM water, in PySCF, 9 runs (26 to 33 atoms): 800 to 1,943 s each on 32 vCPUs (AMD EPYC, Intel Xeon).", "a search for forms with more bound waters by a learned potential (OrbMol-v2, with a cheap continuum), with single points by B3LYP-D4 in C-PCM water in PySCF, 2 runs (36 to 38 atoms): 351 to 702 s each on 16 vCPUs (AMD EPYC, Intel Xeon).", "a search of outer waters by a learned potential (OrbMol-v2, with a cheap continuum), 5 runs (62 to 74 atoms): 881 to 1,810 s each on 32 vCPUs (AMD EPYC, Intel Xeon).", "relaxation with outer waters by B3LYP-D4 in C-PCM water, in PySCF, 10 runs (62 to 74 atoms): 2,006 to 6,445 s each on 32 vCPUs (AMD EPYC, Intel Xeon).", "a search of outer waters by a learned potential (OrbMol-v2, with a cheap continuum), with a closed-shell stand-in for the centre, 5 runs (62 to 74 atoms): 1,708 to 3,350 s each on 32 vCPUs (AMD EPYC).", "def2-TZVPD single points in PySCF, in three functionals in SMD water, 4 runs (68 to 74 atoms): 1,687 to 2,627 s each on 60 vCPUs (AMD EPYC, Intel Xeon).", "vibrations with outer waters by B3LYP-D4 in C-PCM water, in PySCF, 20 runs (69 to 74 atoms): 2,576 to 5,080 s each on 32 vCPUs (AMD EPYC, Intel Xeon).", "def2-TZVPD single points in PySCF, in three functionals in SMD water (62 atoms): 2,733 s on 32 vCPUs (AMD EPYC)."]}